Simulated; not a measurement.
{"formula": "Sr3BiN", "space_group": "P6_3/mmc", "property": "band gap", "method": {"name": "HSE06, without phonons or spin–orbit coupling, but for the values that name the coupling", "program": "dft", "known_error": "In our tests on 56 compounds of Tl, Pb or Bi, HSE06 without spin–orbit coupling missed the measured gap by 0.5 eV on average, and was usually too wide."}, "notes": ["The change that spin–orbit coupling makes to the gap is from HSE06 made self-consistent with it.", "In our tests on 16 gaps under 4 eV, HSE06 with the coupling was 0.2 eV narrower than measured on average, and it can be 1 eV narrower in an ionic crystal."], "structure": {"cell": {"a": 7.279, "c": 6.34}, "sites": [["Sr", "6h", 0.8455, 0.691, 0.25], ["Bi", "2c", "1/3", "2/3", 0.25], ["N", "2a", 0, 0, 0]], "relaxed_in": "r²SCAN+rVV10", "starting_structure": "a calculated one from the Alexandria database"}, "values": {"band_gap_eV": 0.9, "gap_type": "direct", "valence_top_at": "Γ", "conduction_bottom_at": "Γ", "least_direct_gap_eV": 0.9, "band_gap_with_spin_orbit_eV": 0.61, "least_direct_gap_with_spin_orbit_eV": 0.61}, "measured": ["Measured on Sr3BiN (Pm-3m): band gap 0.89 eV (powder, diffuse reflectance).", "Measured on Sr3BiN (Pm-3m): optical gap 0.89 eV (at an unstated temperature, by diffuse reflectance, on a powder)."], "ground_state": {"method": "r²SCAN+rVV10", "program": "dft", "energy_above_hull_meV_per_atom": 19, "band_gap_eV": 0.77, "band_gap_with_spin_orbit_eV": 0.58, "magnetic_order": "none"}, "notes_on_the_results": {"notes": ["The coupling changes the ground state's gap by at most a third, and on average narrows its direct gaps by under a third of the least one, so the bands are taken not to be inverted by it.", "The remaining notes are on the crystal's structure and ground state.", "The crystal lies 19 meV per atom above another structure of this formula, one from the Materials Project in space group Pm-3m."]}, "run_times": {"this_property": ["HSE06 single point (10 atoms, 80 k-points): 16 s on 16 vCPUs (AMD EPYC).", "HSE06 single point with band energies, 2 runs (10 atoms, bands at 1 k-point): 11 s (3×3×3 k-mesh) and 19 s (36 k-points) on 16 vCPUs (AMD EPYC).", "HSE06+SOC single point (10 atoms, 36 k-points): 61 s on 16 vCPUs (AMD EPYC).", "Together these used 29 vCPU-minutes."]}}